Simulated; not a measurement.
{"formula": "Sr(OH)2", "space_group": "Pnma", "property": "band gap under pressure", "method": {"name": "r²SCAN, from cells of slightly less and more volume with the shape and atoms relaxed, at 0 K", "program": "our DFT code", "known_error": "In our tests of r²SCAN on nine mostly stiff crystals without moments, the gap's dE/d ln V was on average 1.0 eV from the measured one and its dE/dP 7 meV per GPa, though a soft crystal's error per GPa can be many times that."}, "notes": ["The remaining notes are on the crystal's structure and ground state.", "The gap in r²SCAN is typically 20 to 30% too narrow, by our tests."], "structure": {"cell": {"a": 9.833, "b": 3.915, "c": 6.041}, "sites": [["Sr", "4c", 0.1602, 0.25, 0.102], ["O", "4c", 0.3737, 0.25, 0.8706], ["O", "4c", 0.3939, 0.25, 0.3473], ["H", "4c", 0.4093, 0.25, 0.1885], ["H", "4c", 0.4717, 0.25, 0.8718]], "relaxed_in": "r²SCAN", "starting_structure": "a calculated one from the Materials Project"}, "values": {"gap_slope_with_pressure_meV_per_GPa": 97.3, "gap_slope_with_log_volume_eV": -4.17, "least_direct_gap_slope_with_log_volume_eV": -4.5, "hydrostatic_bulk_modulus_GPa": 42.8}, "ground_state": {"method": "r²SCAN", "program": "our DFT code", "energy_above_hull_meV_per_atom": 0, "band_gap_eV": 4.78, "magnetic_order": "none"}, "notes_on_the_results": {"notes": ["With 2% less and more volume (steps of 0.02 in ln V), and the shape and atoms relaxed, the pressure changes by +0.92 and −0.80 GPa, which is a bulk modulus of 42.8 GPa. Each 1% of volume changes a by 0.40%, b by 0.32% and c by 0.28%.", "The r²SCAN gap changes by +84 meV when squeezed and by −83 meV when stretched, so dE/d ln V is −4.17 eV and dE/dP is 97.3 meV per GPa.", "The least direct gap changes by +89 meV when squeezed and by −91 meV when stretched, so its dE/d ln V is −4.50 eV and its dE/dP is 105.0 meV per GPa.", "The remaining notes are on the crystal's structure and ground state.", "An estimate puts this formula's other structure higher. It rests on a stored DFT result in ABINIT's r²SCAN, shifted by a fit to the scale of our DFT code's r²SCAN. Only the shift depends on a structure that a learned potential relaxed."]}, "run_times": {"this_property": ["Our DFT code, r²SCAN relaxation in a fixed cell, 6 runs (20 atoms, 168 k-points): from 10 s (3 steps) to 17 s (6 steps) on 16 vCPUs (AMD EPYC), summing to 81 s.", "Our DFT code, r²SCAN single point with band energies, 3 runs (20 atoms, 40 k-points, bands at 46 k-points): 6 to 8 s each on 16 vCPUs (AMD EPYC), summing to 22 s.", "Together these used 27 vCPU-minutes."]}}